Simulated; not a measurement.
{"formula": "Cu6AlSi", "space_group": "Pmm2", "property": "electric field gradients and quadrupole couplings", "method": {"name": "r²SCAN", "program": "dft", "known_error": "In our tests on 74 crystals, 83 quadrupole couplings of various elements lay typically 10% from the measured ones, and within 25% four times in five, though small ones can be far off."}, "notes": ["The gradients are for atoms at rest. Vzz is the tensor's principal value of largest size. A coupling is the size of eQVzz/h, for the isotope's tabulated quadrupole moment Q (Stone, IAEA, INDC(NDS)-0833, 2021). A site's number counts its element's sites in the structure's order."], "caution": "Some of these results are doubtful; see the notes after them.", "values": {"sites": {"Cu1": {"Vzz_1e21_V_per_m2": -1.98, "asymmetry": 0.14, "Vzz_axis": "along c", "isotope": "63Cu", "quadrupole_coupling_size_MHz": 10.5, "highest_NQR_line_MHz": 5.27}, "Cu2": {"Vzz_1e21_V_per_m2": -1.49, "asymmetry": 0.91, "Vzz_axis": "along c", "isotope": "63Cu", "quadrupole_coupling_size_MHz": 7.93, "highest_NQR_line_MHz": 4.48}, "Cu3": {"Vzz_1e21_V_per_m2": -0.73, "asymmetry": 0.96, "Vzz_axis": "at 32° to its shortest bond (to Cu)", "isotope": "63Cu", "quadrupole_coupling_size_MHz": 3.86, "highest_NQR_line_MHz": 2.2}, "Cu4": {"Vzz_1e21_V_per_m2": 0.8, "asymmetry": 0.45, "Vzz_axis": "along its bonds to Cu and Si", "isotope": "63Cu", "quadrupole_coupling_size_MHz": 4.23, "highest_NQR_line_MHz": 2.19}, "Al": {"Vzz_1e21_V_per_m2": 0.35, "asymmetry": 0.08, "isotope": "27Al", "quadrupole_coupling_size_MHz": 1.23, "highest_NQR_line_MHz": 0.368}, "Si": {"Vzz_1e21_V_per_m2": -1.03, "asymmetry": 0.19}}}, "structure": {"cell": {"a": 4.124, "b": 5.146, "c": 4.457}, "sites": [["Cu", "1a", 0, 0, 0], ["Cu", "1d", 0.5, 0.5, 0.3233], ["Cu", "2g", 0, 0.2445, 0.488], ["Cu", "2h", 0.5, 0.2463, 0.8206], ["Al", "1b", 0, 0.5, 0.9787], ["Si", "1c", 0.5, 0, 0.3213]], "relaxed_in": "r²SCAN", "starting_structure": "a guess, made by putting other elements into another crystal's structure, and relaxing or resizing it with learned potentials"}, "ground_state": {"method": "r²SCAN", "program": "dft", "energy_above_hull_meV_per_atom": 12, "magnetic_order": "none"}, "notes_on_the_results": {"notes": ["By Löwdin's projections, Cu1's d orbitals hold 9.74 electrons, and dxy + dx²−y² − (dxz + dyz)/2 − dz² is −0.02, with z along the axis of Vzz; Cu2's d orbitals hold 9.74 electrons, and dxy + dx²−y² − (dxz + dyz)/2 − dz² is −0.02, with z along the axis of Vzz; Cu4's d orbitals hold 9.74 electrons, and dxy + dx²−y² − (dxz + dyz)/2 − dz² is +0.01, with z along the axis of Vzz. These counts move charge from anions to cations, so they compare only between sites with like neighbours, and to about 0.03 electron. A positive imbalance makes Vzz more positive, but uneven p orbitals, which aren't counted, often outweigh it.", "At Al and Si, a coarser mesh of k-points may change the gradient by up to a quarter, or by 0.04 × 10²¹ V/m² where it is small.", "Where the asymmetry is near 1, Vzz's sign and axis say little.", "The remaining notes are on the crystal's structure and ground state.", "Learned potentials relaxed some other structures of this formula and put them higher, and DFT didn't calculate them, so one may still be lower."]}, "run_times": {"this_property": ["r²SCAN single point with electric field gradients, 2 runs (8 atoms): 28 s (1,980 k-points) and 49 s (4,004 k-points) on 16 vCPUs (AMD EPYC).", "r²SCAN single point (8 atoms, 896 k-points): 71 s on 4 vCPUs (AMD EPYC).", "Together these used 25 vCPU-minutes."]}}